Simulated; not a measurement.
{"compound": "Zr(C16H22Si)Cl2", "formula": "C16H22Cl2SiZr", "g_per_mol": 404.6, "ligands_with_charges_guessed_from_their_bond_lengths": {"C16H22Si": "CC(C)(C)c1c[cH-]c([Si](C)(C)c2ccc[cH-]2)c1, bound by 10 C", "Cl": "[Cl-], bound by 1 Cl"}, "crystal": "The start is a measured structure (at 198 K, Joachim W. Strauch et al., 2004, doi:10.1021/ja035739y; COD 4112250). Some of its sites were disordered, and only one of each was kept. As it's used here, it's in P2_1/c and is made of molecules, with 4 C16H22Cl2SiZr in a primitive cell.", "method": "Plane-wave PAW DFT in VASP 6.6.1, at 520 eV, without spin–orbit coupling. rev-vdW-DF2 relaxed the crystal, with its cell and in its starting symmetry unless a mode at Γ proved clearly unstable, and the free molecule. r²SCAN-D4, r²SCAN+rVV10 and, in all but the dearest crystals, PBE0-D4 are single points on those structures. The compound is taken to stay this crystal and to evaporate whole: melting, other crystal forms, the loss of a ligand and decomposition weren't calculated, so a value doesn't show that it can be sublimed. Each molecule is in a cube that keeps it over 9 Å from its images, with a dipole correction. The crystal's k-mesh is 2×2×1 for its energies, in a primitive cell of 9.8×12.5×15.0 Å, and repeats over at least 10.5 Å for its relaxation. PBE0's exact exchange is cut off at 7 Å in both phases. No larger or smaller molecule was tried in the vapour. Its vibrations weren't calculated, so it has no vapour pressure, and the crystal's stability is untested.", "known_errors": ["In a check against measurements, rev-vdW-DF2 met our marks for enthalpies and temperatures, but missed our mark for changes between like compounds. They're mostly halides, carbonyls, cyclopentadienyls and β-diketonates, with no amide or alkoxide. Some vibrations, single points and gases' shapes were redone after its first scores.", "On 69 measured crystals the enthalpy's mean error was 13% in rev-vdW-DF2, 13% in r²SCAN-D4, 19% in r²SCAN+rVV10 and 11% in PBE0-D4, with biases of +8%, +3%, +17% and +3%. Part of that is the measurements', as two of one compound differ by 13% on average, in the 39 that have several. In rev-vdW-DF2 the change between 92 like pairs was off by 14 kJ/mol (81% of its mean size), with the right sign in 40 of the 53 changes of 10 kJ/mol or more.", "On 29, the kelvins at which a measured pressure is reached were off by 8%, 12%, 8% and 12%, in that order of methods, and the pressures by a mean 1.0, 1.6, 1.0 and 1.7 powers of ten. For the 16 metal-organics, hypothetical packings included, log10 of the calculated pressure over the measured one averaged +1.2, +1.9, +0.1 and +2.4, and 9 M(acac)3's entropies of sublimation were 12 to 20% too high, which r²SCAN+rVV10's high enthalpies offset.", "Hypothetical packings were off by 24% in 25 enthalpies and 15% in 6 temperatures, in rev-vdW-DF2. The worst temperature, ZrBr4's, was off by -44%.", "A second DFT program, our DFT code, repeated 44 early crystals' static energies on the same structures. It differed by a mean 1.5% in r²SCAN+rVV10, but was always lower in rev-vdW-DF2: by 4 to 7% for compounds with carbon, and by up to 18% for halides.", "In small crystals, 680 eV (six tested) or finer grids (five) moved the static energies by 0.6% at most. Another 3 Å on the least vacuum and the mesh's least repeat (eleven) moved them by up to 0.3%, or 2% in SbI3. A larger cell for the vibrations moved six crystals' entropies by up to 1.6%, and their lowest optical modes by up to 7%, but in 39 whose first cell had forces of over 0.04 eV/Å it moved the entropy by up to 6%, and in 17 of those a low mode by 10 to 58%. ", "For a random 30 early molecules of over 35 atoms, a longer search of the gas's shapes, from another seed, gained at most 0.6 kJ/mol (0.3% of the static energy). "], "spin": {"net_unpaired_electrons": "0", "about": "No other spin of the crystal's own molecule was calculated."}, "sublimation": [{"change": "Zr(C16H22Si)Cl2, crystal → Zr(C16H22Si)Cl2, gas", "static_energy_kJ_per_mol": {"rev-vdW-DF2": 129.7, "r²SCAN-D4": 110.8, "r²SCAN+rVV10": 130.8, "PBE0-D4": 112.9, "range": "20.0 kJ/mol, 17% of their mean size"}, "enthalpy_at_298_K_kJ_per_mol_guessed_as_2RT_less": {"rev-vdW-DF2": 124.8, "r²SCAN-D4": 105.8, "r²SCAN+rVV10": 125.9, "PBE0-D4": 108.0, "range": "20.1 kJ/mol, 17% of their mean size"}}], "parts_of_the_first_static_energy_kJ_per_mol": {"parting_the_rigid_molecules_in_rev-vdW-DF2": 135.5, "their_relaxing_in_the_gas_in_rev-vdW-DF2": -5.8, "the_D4_term_of_r²SCAN-D4": 69.1, "the_D4_term_of_PBE0-D4": 113.6}, "in_rev-vdW-DF2": {"mean_bonds_Å": {"measured": {"Zr–Cl": 2.428, "Zr–C": 2.517}, "relaxed_crystal": {"Zr–Cl": 2.44, "Zr–C": 2.536}, "gas": {"Zr–Cl": 2.425, "Zr–C": 2.54}}, "crystal": {"density_g_per_cm3": 1.532, "short_contacts_between_molecules_Å": {"Si···H": 2.88, "Cl···H": 2.57, "C···H": 2.61}, "space_group": "P2_1/c", "hall_symbol": "-P 2ybc", "cell_Å_and_degrees": [9.796, 12.468, 15.371, 90.0, 110.845, 90.0], "fractional_sites": "Zr 0.9906 0.2089 0.2620; Cl 0.1367 0.0774 0.2157; Cl 0.1400 0.3649 0.2614; Si 0.6846 0.2289 0.3105; C 0.3989 0.2189 0.4580; C 0.2928 0.3812 0.5087; C 0.3276 0.2102 0.5987; C 0.2873 0.2584 0.5001; C 0.5723 0.1086 0.3137; C 0.6159 0.3596 0.3381; C 0.8239 0.1718 0.0928; C 0.8428 0.2842 0.0998; C 0.0992 0.1091 0.4198; C 0.7513 0.1399 0.1540; C 0.7804 0.3222 0.1649; C 0.9450 0.0983 0.3829; C 0.9997 0.2750 0.4193; C 0.1350 0.2181 0.4444; C 0.7203 0.2336 0.1981; C 0.8804 0.2014 0.3837; H 0.3988 0.1305 0.4536; H 0.3749 0.2512 0.3875; H 0.5097 0.2441 0.5023; H 0.4049 0.4067 0.5505; H 0.2202 0.4100 0.5445; H 0.2611 0.4197 0.4400; H 0.3279 0.1218 0.5965; H 0.2506 0.2360 0.6321; H 0.4381 0.2370 0.6417; H 0.6105 0.0376 0.2862; H 0.4557 0.1202 0.2723; H 0.5819 0.0907 0.3859; H 0.6198 0.3608 0.4106; H 0.5016 0.3723 0.2923; H 0.6814 0.4273 0.3284; H 0.8626 0.1183 0.0506; H 0.8987 0.3324 0.0636; H 0.1772 0.0440 0.4286; H 0.7250 0.0575 0.1658; H 0.7825 0.4052 0.1878; H 0.8864 0.0236 0.3577; H 0.9892 0.3616 0.4257"}, "gas": {"Zr(C16H22Si)Cl2": {"search": "The learned potential OrbMol-v2 relaxed 16 shaken starts, with any groups turned, and no other isomer tried. DFT relaxed the shape that it has in the crystal's start, and the potential's lowest. They ended within 0.3 kJ/mol.", "ligand_atoms_at_bonding_distance": "Zr has 10 C and 2 Cl", "dipole_D": 4.47, "structure_Å": "Zr -0.603 -0.358 0.166; Cl -2.270 -1.422 -1.229; Cl -1.718 1.704 0.799; Si 2.425 -0.680 1.482; C 0.033 3.593 -1.753; C 0.789 2.392 -3.814; C -1.518 1.990 -2.912; C -0.055 2.269 -2.525; C 3.672 -2.066 1.336; C 3.024 0.742 2.540; C -1.327 -2.297 1.706; C -1.536 -1.116 2.450; C 0.572 -0.236 -2.138; C 0.061 -2.402 1.430; C -0.268 -0.502 2.659; C 1.352 -0.978 -1.216; C 1.290 1.195 -0.512; C 0.532 1.120 -1.720; C 0.746 -1.298 2.046; C 1.834 -0.089 -0.195; H -0.531 3.548 -0.811; H 1.080 3.855 -1.527; H -0.387 4.406 -2.367; H 0.429 3.239 -4.419; H 0.720 1.479 -4.426; H 1.851 2.564 -3.575; H -1.890 2.796 -3.565; H -2.162 1.941 -2.022; H -1.619 1.039 -3.458; H 3.292 -2.886 0.708; H 3.909 -2.485 2.326; H 4.608 -1.704 0.884; H 3.240 0.405 3.565; H 2.272 1.544 2.601; H 3.946 1.176 2.124; H -2.100 -2.979 1.359; H -2.496 -0.723 2.776; H 0.076 -0.646 -3.015; H 0.529 -3.201 0.856; H -0.110 0.449 3.164; H 1.555 -2.047 -1.283; H 1.419 2.094 0.088"}}}, "run_times": ["r²SCAN single point on a molecule, to choose its spin, in VASP (42 atoms): 60 s on 16 vCPUs (AMD EPYC).", "rev-vdW-DF2 relaxation of a crystal and its cell in VASP (168 atoms): 3,480 s on 16 vCPUs (Intel Xeon).", "single points on a crystal, up to r²SCAN+rVV10, in VASP (168 atoms): 981 s on 16 vCPUs (AMD EPYC).", "single points on a crystal, up to PBE0, in VASP (168 atoms): 1,992 s on 16 vCPUs (AMD EPYC).", "rev-vdW-DF2 single point on a molecule in its crystal's shape, in VASP (42 atoms): 134 s on 16 vCPUs (AMD EPYC).", "a search of a molecule's shapes, with the learned potential OrbMol-v2 (42 atoms): 93 s on 8 vCPUs (Intel Xeon).", "rev-vdW-DF2 relaxation of a molecule in VASP, 2 runs (42 atoms): 1,091 to 1,707 s each on 16 vCPUs (AMD EPYC, Intel Xeon).", "single points on a molecule, up to r²SCAN+rVV10, in VASP (42 atoms): 463 s on 16 vCPUs (AMD EPYC).", "single points on a molecule, up to PBE0, in VASP (42 atoms): 260 s on 16 vCPUs (AMD EPYC)."]}